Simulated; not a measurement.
{"formula": "FeTi2(PO4)3", "space_group": "R-3c", "property": "relaxed structure and formation energy", "method": {"name": "r²SCAN", "program": "dft", "known_error": "On oxides and halides in our tests, it missed measured formation enthalpies by 0.07 eV per atom and volumes by 1% on average. Its competing phases and elements may have used any of our builds. Put on one zero, their energies agreed within 0.13 meV per atom in nine of ten, but about one magnetic run in fifty ended in another state."}, "notes": ["A learned potential took the relaxation's first steps, and DFT finished it. No distortion of lower symmetry was looked for, except any that an order of spins or orbitals brings, so the crystal may be unstable against one.", "The hull is built from a list of measured and predicted phases of these elements, in the same method. Most of those were relaxed by a learned potential and then loosely by DFT, which in a few left the potential's cell as it was.", "In our tests the cohesive energies of 22 transition metals missed by 0.4 eV per atom on average, and a compound carries its elements' errors in proportion.", "A label such as O1 counts that element's sites, in the structure's order.", "Through its 6 O, Fe shares faces with 2 Ti, and corners with 6 P. Through its 6 O, Ti shares a face with 1 Fe, and corners with 6 P. Through its 4 O, P shares corners with 2 Fe and 4 Ti.", "Our list of phases has no other structure of this formula, so none was compared.", "The relaxed crystal is itself among the listed phases, one from the Materials Project.", "r²SCAN can choose the wrong magnetic order, or give one to a crystal that really has none."], "caution": "Some of these results are doubtful; see the notes after them.", "values": {"formation_energy_eV_per_atom": -2.592, "energy_above_hull_meV_per_atom": 21, "cohesive_energy_eV_per_atom": 5.83, "band_gap_eV": 0.1, "gap_is_direct": false, "least_direct_gap_eV": 0.12, "density_g_per_cm3": 3.3, "volume_Å3_per_atom": 12.2, "magnetic_order": "ferrimagnetic", "kind_of_order_is_decided_in_this_method": false, "net_moment_μB_per_formula_unit": 3.0, "dimensions_of_bonding": 3, "is_polar": false, "nearest_neighbours_Å": {"P–O": 1.52, "Ti–O": 1.91, "Fe–O": 2.18}, "neighbours": {"Fe": "6 O at 2.18 Å", "Ti": "6 O (3 at 1.91 and 3 at 2.04 Å) [TiO₆ octahedron, angles 81 to 97°]", "P": "4 O (2 at 1.52 and 2 at 1.55 Å)", "O1": "1 P at 1.52 Å and 1 Ti at 1.91 Å (P–O–Ti 155°)", "O2": "1 P at 1.55 Å, 1 Ti at 2.04 Å and 1 Fe at 2.18 Å"}, "shortest_distances_of_other_pairs_Å": {"Fe–Ti": 2.9}, "lowest_mixture_of_other_formulas": [{"formula": "FeTi4(PO4)6", "space_group": "R-3", "share_of_atoms": 0.815, "formation_energy_eV_per_atom": -2.686, "structure_is_from": "the Materials Project"}, {"formula": "FeTi2O2(PO4)2", "space_group": "P2_1/c", "share_of_atoms": 0.134, "formation_energy_eV_per_atom": -2.678, "structure_is_from": "the Materials Project"}, {"formula": "Fe2O(PO4)", "space_group": "I4_1/amd", "share_of_atoms": 0.029, "formation_energy_eV_per_atom": -2.002, "structure_is_from": "the Materials Project"}, {"formula": "Fe3P", "space_group": "I-4", "share_of_atoms": 0.021, "formation_energy_eV_per_atom": -0.264, "structure_is_from": "the Materials Project"}], "energy_above_that_mixture_meV_per_atom": 21}, "structure": {"cell": {"a": 8.628, "c": 20.443}, "sites": [["Fe", "6b", 0, 0, 0], ["Ti", "12c", 0, 0, 0.1418], ["P", "18e", 0.2924, 0, 0.25], ["O", "36f", 0.0073, 0.1953, 0.3111], ["O", "36f", 0.0194, 0.1863, 0.9243]], "relaxed_in": "r²SCAN", "before_relaxation": {"source": "a calculated one from the Materials Project", "space_group": "R-3c", "cell": {"a": 8.715, "c": 20.771}, "sites": [["Fe", "6b", 0, 0, 0], ["Ti", "12c", 0, 0, 0.1433], ["P", "18e", 0.2925, 0, 0.25], ["O", "36f", 0.0053, 0.1949, 0.3108], ["O", "36f", 0.0193, 0.1862, 0.9238]]}}, "notes_on_the_results": {"notes": ["In r²SCAN+U the crystal comes out ferromagnetic instead.", "The formation energy is relative to ferromagnetic bcc Fe, ω-Ti (lower in r²SCAN than its usual form), black P (measured enthalpies usually start from red P or else from white P, which lies higher) and O₂ molecules.", "The magnetic order is undecided, since the lowest states are too close to rank with confidence.", "A distortion to a lower symmetry strains the crystal by up to 0.5% and shifts atoms by up to 0.03 Å, which is averaged out in the structure that is given. Before that averaging, Fe has 6 O (2 at 2.14, 2 at 2.19 and 2 at 2.20 Å); Ti has 6 O at 1.91 to 2.07 Å.", "The band gap is indirect, from Γ to a point near k = (0.34, 0, 1.1). Both edges of the gap belong to the minority spin. The least direct gap within one spin lies at a point near k = (0.33, 0.04, 1.17). Here k is in the reciprocal axes of the conventional cell.", "Without a U, the gap in r²SCAN of a compound with moments on an open d shell can be several times too narrow."]}, "run_times": {"relaxation_and_ground_state": ["The learned potential PET-OMat, first guess at the structure, which DFT may not use (36 atoms): 10 s on 4 vCPUs (Intel Xeon).", "r²SCAN single point (36 atoms, 3×3×3 k-mesh, spin-polarised): 67 s on 4 vCPUs (Intel Xeon).", "r²SCAN single point, 2 runs (36 atoms, 50 k-points, spin-polarised, light settings): 19 to 29 s each on 16 vCPUs (AMD EPYC).", "r²SCAN relaxation, 5 runs (spin-polarised): from 35 s (36 atoms, 108 k-points, 7 steps) to 8.6 min (72 atoms, 63 k-points, 15 steps) on 16 vCPUs (AMD EPYC), summing to 18 min.", "r²SCAN single point, 18 runs (spin-polarised): from 10 s (36 atoms, 50 k-points, light settings) to 1.9 min (72 atoms, 32 k-points, light settings) on 16 vCPUs (AMD EPYC), summing to 14 min.", "r²SCAN single point (36 atoms, 50 k-points, light settings): 16 s on 4 vCPUs (Intel Xeon).", "r²SCAN single point with band energies, 2 runs (36 atoms, 192 k-points, spin-polarised): 70 s (bands at 49 k-points) and 1.8 min (bands at 150 k-points) on 16 vCPUs (AMD EPYC).", "Together these used 9.5 vCPU-hours."]}}